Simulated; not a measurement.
{"property": "capture of carriers at a defect's level", "host": "4H-SiC", "formula": "SiC", "space_group": "P6_3mc", "defect": "As on a site of Si next to F on a site of C", "symbol": "As_Si–F_C", "level": "(+2/+1)", "lies_on": "the hexagonal site of Si and the quasi-cubic site of C", "series": ["Capture at the levels of As_Si–F_C in 4H-SiC", "Capture at the (+2/+1) level of As_Si in 4H-SiC, alone and with a neighbouring defect", "Capture at the (+2/+1) level of F_C in 4H-SiC, alone and with a neighbouring defect"], "method": "Every value is calculated by DFT, and not measured, in our plane-wave PAW DFT code. Each is under its method's name: the screened hybrid HSE06; DD-r²SCAN, which is r²SCAN with a share of 1/ε∞ = 0.151 of unscreened exact exchange; the middle-range hybrid HISS; or plain r²SCAN, whose gap is too narrow. The cell has 160 sites, on r²SCAN's lattice, with a shifted 2×2×2 k-mesh and smooth cutoffs centred on 510 eV (HSE06 and HISS) and 570 eV (DD-r²SCAN and r²SCAN). Each charge's start came from a search of many sites, shapes and spins in r²SCAN and HSE06, on an earlier build. HSE06 relaxed those starts. To find two states that a downhill path joins, one charge's structure is then given the other charge and relaxed. Each method relaxed both states at those spins, and followed each along the line through the minima, with closed shells kept unpolarised. Lower electronic states were searched for at both minima's structures, and not at the other points. The points take a looser SCF tolerance than the default, which moved a test's energy by under 0.2 meV. Where the carrier leaves its orbital on the defect, the difference of the two curves is extended as a straight line. Levels have Kumagai and Oba's correction (Phys. Rev. B 89, 195205), and count from that method's own band edges. The ions beyond the cell are added, as a second vibration that a point charge displaces, to the relaxation energies, Huang–Rhys factors, light, barriers and cross-sections. Cross-sections follow Alkauskas, Yan and Van de Walle (Phys. Rev. B 90, 075202), on each method's anharmonic curves. All take HSE06's electron–phonon coupling with the bands within 26 meV of the edge, uncorrected for the cell's charge, and a point charge's Sommerfeld factor at HSE06's harmonic mean mass. That analysis is by our own code. There is no spin–orbit coupling, dispersion term, vibrational entropy or narrowing of the gap by vibrations.", "lab_check": {"result": "This kind missed most of the marks that were set before it was compared with measurements. Only its levels passed. The figures are HSE06's, mostly for Si, Ge and GaN, and no gate oxide or silicon nitride was checked.", "levels": "Passed in HSE06 and DD-r²SCAN, and missed in the other two. 55 of 57 were found, and missed by 0.13 eV on average (10% of the gap), and by up to 0.67. DD-r²SCAN's missed by 0.13, HISS's by 0.18 and r²SCAN's by 0.28. Differences within a host missed by 0.14 eV, which is 90% of their mean size, though those over 0.2 eV had the right sign in 93% of pairs. The only three in oxides (Ga₂O₃ and ZnO) were all about 0.4 eV too shallow (34 to 71% of their depth). HSE06's gaps of GaN and AlN are 8% too narrow, and the other hybrids' 5 to 16% too wide. Oxides' gaps may be further off.", "relaxation_energies": "Missed. 20 were too large by 0.17 eV on average (53% of the measured mean), as an offset and not a factor, and the other hybrids' were larger still. In GaN about 0.07 eV of that comes from how the measured ones are defined. Changes within a host were good to 28%, and those over 0.1 eV had the right sign in 96% of pairs. Ten phonon energies were 37% too low, largely as they leave out the ions beyond the cell.", "light": "Missed. All 16 energies were too low, by 0.45 eV on average (17%; DD-r²SCAN's missed by 12% and HISS's by 11%) and by up to 1.3 in ZnO, though changes over 0.2 eV within a host all had the right sign. Ten widths in GaN were within 11% on average, but their order was unreliable.", "cross_sections": "Missed badly. 30 of 44 got a value. The 16 that release under three times their relaxation energy were off by a median factor of 10, and by up to 10⁵. The other 14 were off by a median factor of about 6,000, and by up to 10¹⁰ or more, nearly all too low, as were all 7 at attractive centres.", "barriers": "Missed. The cross-sections' own had a value for only 11, which missed by 0.02 eV on average, or as much as their size. Of the 16 classical barriers on the curves, 8 were under 0.1 eV, and the rest were 0.12 to 2.3 eV. So a high barrier or a small cross-section here doesn't show that the real capture is slow."}, "known_error": "A random sample, of 69 levels of 25 defects, was repeated in HSE06 in a cell about twice as large, at one k-point. In gaps over 2 eV the levels moved by 0.3% of the gap on average, the relaxation energies by 1.5% of their mean and the barriers by 5% of theirs. In narrower gaps those were 1.3%, 7% and 27%, the last mostly in a few cases. Cross-sections typically moved under twofold, but at worst by over 10⁵ (in Ge). By the later, fuller set of those repeats, about one in nine distances between the minima, and one in seven Huang–Rhys factors, moved by 10% or more. Searching 26 crossings in all coordinates changed their barriers by about 20% of their mean, and lowered 5 by over 0.1 eV. In a small cell, VASP's HSE06 repeated 172 sums of the two relaxation energies to 0.3% of their mean in the wider gaps, and to 0.5% in the narrower. In one more it ended in another electronic state, and was 55% higher. A barrier that rests on an extended curve is rough. Searching 61 defects again, with three times the random moves, found a lower state at 7 of their 183 stable charges (4%).", "definitions": "Q is the mass-weighted distance along the straight line from the higher charge's minimum (x = 0) to the lower's (x = 1). A charge's relaxation energy is its energy at the other's structure above its own minimum. Its phonon energy is from the cell's curvature along Q about that minimum, and its Huang–Rhys factor counts the phonons in its relaxation. A barrier on the curves is the least classical energy at which the two states meet, with the carrier at its band's edge. Tunnelling or a crossing off the line can make a real activation energy far lower, and a repulsive centre's field adds to it. Marcus's is (released − λ)²/4λ, for the mean relaxation energy λ, where the two are within twofold. A capture is inverted if it releases more than the final charge's relaxation energy. Light's energies are vertical ones, between the level and that band's edge. They're given where they lie in the gap and both charges keep the carrier on the defect, and don't show that it glows. A width is at half height, for a Gaussian. It takes one vibration along the line for all those in the cell, and so is narrower than they would give wherever soft and stiff ones both take part. A cross-section is for direct capture by many phonons alone, into one final structure, and is the coefficient over √(3kT/m), with the density-of-states mass. It leaves out capture through excited or hydrogen-like states, other vibrations, Auger capture and light, so a real one can be far larger. The carrier is taken to be in its band, though many oxides trap holes by themselves. A host's atom between the sites, with an empty site beside it, has sometimes just swung aside by about 1 Å, with its bonds whole. A small v is a vacancy.", "notes_with_values_in_HSE06_unless_they_name_another_method": ["Some of these results are doubtful; see the notes after them."], "band_gap_eV": {"HSE06": 3.14, "DD-r²SCAN": 3.5, "HISS": 3.68, "r²SCAN": 2.61}, "level_above_valence_band_eV": {"HSE06": 1.93, "DD-r²SCAN": 1.99, "HISS": 2.23, "r²SCAN": 1.48}, "distance_between_the_minima_u½Å": {"HSE06": 1.32, "DD-r²SCAN": 1.3, "HISS": 1.43, "r²SCAN": 1.23}, "longest_move_of_an_atom_Å": {"HSE06": 0.24, "DD-r²SCAN": 0.22, "HISS": 0.26, "r²SCAN": 0.21}, "part_of_each_relaxation_energy_from_ions_beyond_the_cell_eV": 0.09, "states": [{"charge": 2, "net_spin_μB": 0, "structure_in_HSE06": "One As lies on a 4-fold site of Si, with 3 C at 1.94 to 1.98 Å. One F lies 0.76 Å from a 4-fold site of C, with 2 Si at 1.82 to 1.86 Å. Those two atoms are 2.58 Å apart.", "relaxation_energy_eV": {"HSE06": 0.42, "DD-r²SCAN": 0.44, "HISS": 0.5, "r²SCAN": 0.39}, "phonon_energy_meV": {"HSE06": 40, "DD-r²SCAN": 42, "HISS": 42, "r²SCAN": 41}, "Huang_Rhys_factor": {"HSE06": 8.9, "DD-r²SCAN": 9.1, "HISS": 11.0, "r²SCAN": 8.1}}, {"charge": 1, "net_spin_μB": 1, "structure_in_HSE06": "One As lies on a 4-fold site of Si, with 3 C at 1.95 to 1.99 Å. One F lies 0.89 Å from a 4-fold site of C, with 2 Si at 1.77 Å. Those two atoms are 2.58 Å apart.", "relaxation_energy_eV": {"HSE06": 0.36, "DD-r²SCAN": 0.4, "HISS": 0.44, "r²SCAN": 0.34}, "phonon_energy_meV": {"HSE06": 39, "DD-r²SCAN": 42, "HISS": 41, "r²SCAN": 40}, "Huang_Rhys_factor": {"HSE06": 7.7, "DD-r²SCAN": 8.1, "HISS": 9.3, "r²SCAN": 7.0}}], "electron_capture": {"reaction": "As_Si–F_C(+2) + e⁻ → As_Si–F_C(+1)", "centre": "attractive", "energy_released_eV": {"HSE06": 1.21, "DD-r²SCAN": 1.51, "HISS": 1.45, "r²SCAN": 1.13}, "barrier_rests_on_an_extended_curve_in": "HSE06, DD-r²SCAN, HISS and r²SCAN", "barrier_on_the_curves_eV": {"DD-r²SCAN": "1.0 to 1.8, by where the extension begins"}, "Marcus's_barrier_eV": {"HSE06": 0.43, "DD-r²SCAN": 0.71, "HISS": 0.51, "r²SCAN": 0.4}, "emitted_light_eV": {"HSE06": 0.85, "DD-r²SCAN": 1.11, "HISS": 1.0, "r²SCAN": 0.79}, "its_width_at_0_K_eV": {"HSE06": 0.32, "DD-r²SCAN": 0.33, "HISS": 0.34, "r²SCAN": 0.31}, "absorbed_light_that_frees_the_carrier_eV": {"HSE06": 1.63, "DD-r²SCAN": 1.95, "HISS": 1.94, "r²SCAN": 1.52}, "doubts_on_the_cross_section": "In HSE06 the capture releases over three times its relaxation energy, where one vibration gives far too little, and other routes usually take over. An attractive centre often captures much faster through its hydrogen-like states.", "direct_multiphonon_cross_section_at_300_K_cm²": {"HSE06": 6.3e-17, "HISS": 9.9e-18, "r²SCAN": 1.7e-16}, "its_range_among_the_hybrids_in_decades": 0.8, "in_HSE06": {"coupling_eV_per_u½Å": 0.083, "coupling_taken_at": "As_Si–F_C(+1)", "Sommerfeld_factor_at_300_K": 19.0, "coefficient_at_300_K_cm³_per_s": 1.2e-09, "cross_section_cm²": {"150 K": 6.5e-17, "450 K": 9.8e-17}, "its_activation_energy_near_300_K_eV": 0.02}}, "hole_capture": {"reaction": "As_Si–F_C(+1) + h⁺ → As_Si–F_C(+2)", "centre": "repulsive", "energy_released_eV": {"HSE06": 1.93, "DD-r²SCAN": 1.99, "HISS": 2.23, "r²SCAN": 1.48}, "Marcus's_barrier_eV": {"HSE06": 1.51, "DD-r²SCAN": 1.47, "HISS": 1.65, "r²SCAN": 0.85}, "emitted_light_eV": {"HSE06": 1.51, "DD-r²SCAN": 1.55, "HISS": 1.74, "r²SCAN": 1.09}, "its_width_at_0_K_eV": {"HSE06": 0.36, "DD-r²SCAN": 0.37, "HISS": 0.38, "r²SCAN": 0.36}, "absorbed_light_that_frees_the_carrier_eV": {"HSE06": 2.29, "DD-r²SCAN": 2.39, "HISS": 2.68, "r²SCAN": 1.82}, "doubts_on_the_cross_section": "In HSE06 the capture releases over three times its relaxation energy, where one vibration gives far too little, and other routes usually take over.", "direct_multiphonon_cross_section_at_300_K_cm²": {"HSE06": "under 1e-24", "DD-r²SCAN": "under 1e-24", "HISS": "under 1e-24", "r²SCAN": 4e-22}, "in_HSE06": {"coupling_eV_per_u½Å": 0.051, "coupling_taken_at": "As_Si–F_C(+2)", "Sommerfeld_factor_at_300_K": 0.0028}}, "agreement_between_methods": {"the_level_lies": {"in the gap's upper half": "HSE06, DD-r²SCAN, HISS and r²SCAN"}, "the_lower_barrier_on_the_curves_is": {"the electron's": "HSE06, HISS and r²SCAN"}, "the_electron's_capture_is": {"inverted": "HSE06, DD-r²SCAN, HISS and r²SCAN"}, "the_hole's_capture_is": {"inverted": "HSE06, DD-r²SCAN, HISS and r²SCAN"}, "range_of_λ_among_the_hybrids_as_percent_of_its_mean": 19}, "atoms_in_HSE06": {"orbital_that_takes_the_carrier": "By Löwdin's projections at x = 0.5 and one k-point, which can make like atoms differ, it has 47% on Si3 (mostly p) and 9% on As1 (mostly p), and 10% on the half of the atoms that is furthest from the defect.", "bonds_and_near_distances_that_change_most_Å_from_+2_to_+1": ["Si2–F1 1.858 → 1.768", "Si1–F1 1.815 → 1.766", "Si4–C5 1.924 → 1.875", "Si3–C5 1.815 → 1.863", "Si3–C4 1.834 → 1.882", "Si3–C6 1.819 → 1.863"], "columns": "atom | place at x = 0, in Å from the defect's middle | move to x = 1, in Å | moments at x = 0 and 1, in μB | Bader charges likewise", "nearest_atoms": ["As1 | 0.90 0.75 0.54 | -0.01 -0.03 -0.02 | 0.00 0.08 | 0.88 0.87", "F1 | -0.90 -0.75 -0.54 | 0.15 -0.14 -0.12 | 0.00 0.05 | -0.99 -1.00", "Si1 | -0.62 -2.21 0.51 | 0.01 0.01 0.00 | 0.00 0.02 | 2.91 2.92", "Si2 | -0.62 -0.26 -2.31 | 0.01 -0.01 -0.01 | 0.00 0.02 | 2.92 2.94", "C1 | 0.98 2.57 -0.13 | -0.01 -0.01 0.00 | 0.00 0.00 | -2.41 -2.43", "C2 | 0.98 0.73 2.48 | -0.01 0.00 -0.01 | 0.00 0.00 | -2.41 -2.43", "C3 | 2.51 -0.18 -0.13 | 0.03 -0.01 0.00 | 0.00 0.04 | -2.39 -2.43", "Si3 | -2.34 0.85 0.60 | 0.08 -0.04 -0.02 | 0.00 0.39 | 2.70 2.22", "C4 | -3.65 -0.20 -0.14 | -0.03 0.00 0.00 | 0.00 0.04 | -2.83 -2.86", "C5 | -2.11 2.49 -0.14 | -0.03 0.03 0.01 | 0.00 0.04 | -2.85 -2.88", "C6 | -2.13 0.71 2.41 | -0.03 0.02 0.04 | 0.00 0.04 | -2.85 -2.87", "Si4 | -3.69 3.39 0.51 | 0.01 -0.01 0.00 | 0.00 0.03 | 2.84 2.86"]}, "curves_in_HSE06": {"columns": "x | Q in u½Å | the cell's energy in eV above its own minimum, of As_Si–F_C(+2) | of As_Si–F_C(+1). Brackets mark a point that the curve leaves out, as one charge's electrons are changing their state there or before it, and a dash one that wasn't obtained.", "points": ["-2.66 | -3.52 | 2.607 | –", "-1.97 | -2.61 | 1.407 | (2.012)", "-0.64 | -0.85 | 0.144 | (0.654)", "0.00 | 0.00 | 0.000 | 0.274", "0.25 | 0.33 | 0.021 | 0.162", "0.50 | 0.66 | 0.084 | 0.075", "0.75 | 0.99 | 0.187 | 0.019", "1.00 | 1.32 | 0.331 | 0.000", "1.68 | 2.22 | 0.917 | 0.154", "2.32 | 3.07 | 1.746 | 0.609", "2.99 | 3.95 | 2.876 | 1.406", "3.68 | 4.87 | 4.375 | 2.612"]}, "host_crystal": {"primitive_cell_Å": ["3.0779 0.0000 0.0000", "-1.5390 2.6655 0.0000", "0.0000 0.0000 10.0772"], "supercell_matrix": [[0, 4, 0], [2, -1, -1], [-5, -2, 0]], "nearest_image_Å": 12.3, "means_over_directions_in_r²SCAN": {"optical_permittivity": 6.64, "static_permittivity": 10.0, "mean_longitudinal_optical_phonon_meV": 121}, "masses_of_one_band_and_valley_in_HSE06": {"electron": {"density_of_states": 0.35, "harmonic_mean": 0.34}, "hole": {"density_of_states": 1.6, "harmonic_mean": 0.68}}}, "notes_on_the_results": {"notes_with_values_in_HSE06_unless_they_name_another_method": ["This As_Si–F_C(+2) lies 0.04 eV above the lowest that was found at that charge. The level between the two charges' lowest states is at 1.97 eV from the valence band's edge."]}, "run_times": ["HSE06 relaxation and search for lower electronic states in our DFT code, 3 runs (160 atoms): 25 to 37 s each on one H100.", "HSE06 in our DFT code: both charges' relaxations, the points of both curves, and the searches for lower electronic states (160 atoms): 210 s on one H100.", "HSE06 relaxation of the perfect supercell, and band edges in the primitive cell, in our DFT code (160 atoms): 17 s on one H200.", "HSE06 electron–phonon couplings with the band edges in our DFT code (160 atoms): 141 s on one H100.", "DD-r²SCAN in our DFT code: both charges' relaxations, the points of both curves, and the searches for lower electronic states (160 atoms): 309 s on one H100.", "DD-r²SCAN relaxation of the perfect supercell, and band edges in the primitive cell, in our DFT code (160 atoms): 17 s on one H200.", "HISS in our DFT code: both charges' relaxations, the points of both curves, and the searches for lower electronic states (160 atoms): 264 s on one H100.", "HISS relaxation of the perfect supercell, and band edges in the primitive cell, in our DFT code (160 atoms): 24 s on one H200.", "r²SCAN in our DFT code: both charges' relaxations, the points of both curves, and the searches for lower electronic states (160 atoms): 1,470 s on 32 vCPUs (AMD EPYC 9755).", "r²SCAN relaxation of the perfect supercell, and band edges in the primitive cell, in our DFT code (160 atoms): 28 s on 32 vCPUs (AMD EPYC)."]}